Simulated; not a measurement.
{"formula": "C18H11N3O2", "space_group": "P1", "property": "orbital make-up of the electronic states", "method": {"name": "r²SCAN+rVV10, with Löwdin's projections of the states", "program": "our DFT code", "known_error": "In our tests on 61 crystals, our DFT code and VASP agreed within 0.05 eV on a centre and 1 point on a share nine times in ten, but another choice of orbitals often changes a share by 10 to 60% of itself, and typically moves a centre by 0.1 eV, or by 0.3 for an early metal's d and 0.7 for a metal's p."}, "notes": ["Our DFT code projects the states on free atoms' orbitals, made orthogonal by Löwdin's method, and our own script averages over energy, so counts and shares are approximate.", "A shell's centre is the mean energy of the middle 80% of its filled states, over all its element's atoms, and its marks are the means around their 10% and 90% points. Its count includes its share of the bonds, so a formally empty shell has one too.", "What a shell has below the lowest energy that is counted, as in the 2s bands of N, O and F, is left out, so its count can be short.", "Energies are from the valence-band top, and states are counted down to −12 eV. A shell may have gaps between its marks, so its centre is a mean and needn't be a level. Weight in a distant band can pull a mark far out, and the centre too.", "The shares of the highest filled and the lowest empty state are means over any states that are degenerate with them. Those within 0.3 eV can differ, since a flatter band nearby can outweigh that state.", "The rest of the states lies in shells that aren't named, such as most elements' outer s, or in no orbital, as between the atoms."], "caution": "The crystal's structure or ground state is in some doubt; see the notes after the results.", "structure": {"cell": {"a": 6.067, "b": 8.456, "c": 14.005, "alpha": 85.55, "beta": 83.75, "gamma": 75.73}, "sites": [["C", "1a", 0, 0, 0], ["C", "1a", 0.0015, 0.7629, 0.8147], ["C", "1a", 0.0182, 0.511, 0.6167], ["C", "1a", 0.0345, 0.3615, 0.2378], ["C", "1a", 0.0556, 0.5099, 0.2845], ["C", "1a", 0.0915, 0.5974, 0.5383], ["C", "1a", 0.1241, 0.946, 0.6521], ["C", "1a", 0.161, 0.3978, 0.6781], ["C", "1a", 0.1742, 0.3374, 0.0717], ["C", "1a", 0.2023, 0.0619, 0.2537], ["C", "1a", 0.2247, 0.7308, 0.7717], ["C", "1a", 0.2588, 0.2195, 0.2264], ["C", "1a", 0.2886, 0.8217, 0.6913], ["C", "1a", 0.3243, 0.5949, 0.5044], ["C", "1a", 0.3403, 0.2313, 0.1179], ["C", "1a", 0.375, 0.3091, 0.6503], ["C", "1a", 0.4353, 0.233, 0.2863], ["C", "1a", 0.4717, 0.3022, 0.5465], ["C", "1a", 0.5062, 0.4673, 0.5117], ["C", "1a", 0.5315, 0.2007, 0.7088], ["C", "1a", 0.5628, 0.1458, 0.0772], ["C", "1a", 0.6127, 0.601, 0.1797], ["C", "1a", 0.6489, 0.0142, 0.5075], ["C", "1a", 0.6519, 0.652, 0.2653], ["C", "1a", 0.6539, 0.2058, 0.9887], ["C", "1a", 0.6929, 0.157, 0.5485], ["C", "1a", 0.696, 0.0082, 0.1242], ["C", "1a", 0.7184, 0.114, 0.6572], ["C", "1a", 0.7835, 0.5145, 0.112], ["C", "1a", 0.8403, 0.8902, 0.777], ["C", "1a", 0.8708, 0.6345, 0.3001], ["C", "1a", 0.8716, 0.1354, 0.9509], ["C", "1a", 0.8928, 0.1949, 0.4927], ["C", "1a", 0.8977, 0.9838, 0.6947], ["C", "1a", 0.9126, 0.9329, 0.0851], ["C", "1a", 0.9848, 0.4131, 0.1353], ["H", "1a", 0.094, 0.3827, 0.7526], ["H", "1a", 0.1739, 0.0147, 0.5885], ["H", "1a", 0.1837, 0.3623, -0.0053], ["H", "1a", 0.2184, 0.5153, 0.3078], ["H", "1a", 0.3534, 0.2704, 0.5021], ["H", "1a", 0.3556, 0.7084, 0.4707], ["H", "1a", 0.463, 0.7928, 0.6589], ["H", "1a", 0.4423, 0.6462, 0.1564], ["H", "1a", 0.5014, 0.1881, 0.7864], ["H", "1a", 0.508, 0.7315, 0.3044], ["H", "1a", 0.5553, 0.3125, 0.9516], ["H", "1a", 0.6311, 0.9573, 0.1916], ["H", "1a", 0.677, 0.4826, 0.489], ["H", "1a", 0.6662, 0.9149, 0.81], ["H", "1a", 0.7507, 0.5321, 0.0367], ["H", "1a", 0.8373, 0.5434, 0.6406], ["H", "1a", 0.8878, 0.7336, 0.3413], ["H", "1a", 0.8972, 0.3139, 0.2771], ["H", "1a", 0.9446, 0.1835, 0.8844], ["H", "1a", 0.9562, 0.6883, 0.8764], ["H", "1a", 0.9616, 0.6907, 0.5051], ["H", "1a", 1.0143, 0.8267, 0.1214], ["O", "1a", 0.317, 0.0099, 0.8961], ["O", "1a", 0.3229, 0.5007, 0.8711], ["O", "1a", 0.3342, 0.7974, 0.9947], ["O", "1a", 0.5953, 0.5815, 0.7835], ["N", "1a", 0.0503, 0.2223, 0.4472], ["N", "1a", 0.1558, 0.9387, 0.2748], ["N", "1a", 0.2321, 0.9309, 0.9615], ["N", "1a", 0.3926, 0.5961, 0.8113], ["N", "1a", 0.5777, 0.2415, 0.3323], ["N", "1a", 0.6066, 0.9011, 0.4798]], "relaxed_in": "r²SCAN+rVV10", "starting_structure": "a measured one from the Crystallography Open Database"}, "values": {"filled_shells": {"C 2p": {"electrons_per_atom": 2.7, "centre_eV": -5.29, "lower_mark_eV": -9.8, "upper_mark_eV": -1.7}, "H 1s": {"electrons_per_atom": 0.7, "centre_eV": -6.13, "lower_mark_eV": -10.0, "upper_mark_eV": -3.4}, "O 2p": {"electrons_per_atom": 4.4, "centre_eV": -4.23, "lower_mark_eV": -9.0, "upper_mark_eV": -2.0}, "N 2p": {"electrons_per_atom": 2.9, "centre_eV": -4.82, "lower_mark_eV": -8.7, "upper_mark_eV": -3.2}}, "shares_within_0.3_eV_of_the_valence_band_top_percent": {"C 2p": 92, "H 1s": 3, "O 2p": 2, "N 2p": 1, "the rest": 2}, "shares_within_0.3_eV_of_the_conduction_band_bottom_percent": {"C 2p": 49, "O 2p": 30, "N 2p": 18, "the rest": 3}, "shares_of_the_highest_filled_state_percent": {"C 2p": 93, "H 1s": 3, "O 2p": 2, "N 2p": 1, "the rest": 2}, "shares_of_the_lowest_empty_state_percent": {"C 2p": 52, "O 2p": 28, "N 2p": 17, "H 1s": 1, "the rest": 3}}, "ground_state": {"method": "r²SCAN+rVV10", "program": "our DFT code", "energy_above_hull_meV_per_atom": 413, "magnetic_order": "none"}, "notes_on_the_results": {"notes": ["The remaining notes are on the crystal's structure and ground state.", "In our tests on crystals of molecules, so narrow a gap in r²SCAN+rVV10 was typically 25 to 40% narrower than HSE06's, which may itself be too narrow."]}, "run_times": {"this_property": ["Our DFT code, r²SCAN+rVV10 single point with density of states (68 atoms, 45 k-points, 280-point k-mesh for the density of states): 5.8 min on 16 vCPUs (AMD EPYC)."]}}